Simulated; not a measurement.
{"formula": "La6Pd13Zn4", "space_group": "Im-3m", "property": "electric field gradients and quadrupole couplings", "method": {"name": "r²SCAN", "program": "our DFT code", "known_error": "In our tests on 74 crystals, 83 quadrupole couplings of various elements lay typically 10% from the measured ones, and within 25% four times in five, though small ones can be far off."}, "notes": ["The gradients are for atoms at rest. Vzz is the tensor's principal value of largest size. A coupling is the size of eQVzz/h, for the isotope's tabulated quadrupole moment Q (Stone, IAEA, INDC(NDS)-0833, 2021). A site's number counts its element's sites in the structure's order."], "caution": "Some of these results are doubtful; see the notes after them.", "values": {"sites": {"La": {"Vzz_1e21_V_per_m2": 8.77, "asymmetry": 0.0, "Vzz_axis": "along ⟨100⟩ (towards a neighbouring Pd)", "isotope": "139La", "quadrupole_coupling_size_MHz": 43.7, "highest_NQR_line_MHz": 9.36}, "Pd1": {"Vzz_1e21_V_per_m2": 0.0}, "Pd2": {"Vzz_1e21_V_per_m2": 13.7, "asymmetry": 0.61, "isotope": "105Pd", "quadrupole_coupling_size_MHz": 219, "highest_NQR_line_MHz": 61.7}, "Zn": {"Vzz_1e21_V_per_m2": 8.33, "asymmetry": 0.0, "isotope": "67Zn", "quadrupole_coupling_size_MHz": 24.6, "highest_NQR_line_MHz": 7.37}}}, "structure": {"cell": {"a": 9.713}, "sites": [["La", "12e", 0.3046, 0, 0], ["Pd", "2a", 0, 0, 0], ["Pd", "24h", 0, 0.3286, 0.3286], ["Zn", "8c", 0.25, 0.25, 0.25]], "relaxed_in": "r²SCAN", "starting_structure": "a calculated one from the Materials Project"}, "ground_state": {"method": "r²SCAN", "program": "our DFT code", "energy_above_hull_meV_per_atom": 0, "magnetic_order": "none"}, "notes_on_the_results": {"notes": ["Among the atoms of La, Vzz lies along 3 different directions.", "The gradient at Pd2 is what is left of large parts that cancel. In our repeats of gradients over 0.3 × 10²¹ V/m² that passed our other checks, our DFT code's and VASP's sizes differed by over a quarter at 3 of 36 sites of Pd and 12 of 55 of Pt.", "At Pd2 and Zn, a coarser mesh of k-points may change the gradient by up to a quarter, or by 0.04 × 10²¹ V/m² where it is small."]}, "run_times": {"this_property": ["Our DFT code, r²SCAN single point with electric field gradients (23 atoms, 8×8×8 k-mesh): 22 s on 16 vCPUs (AMD EPYC).", "Our DFT code, r²SCAN single point with electric field gradients (23 atoms, 6×6×6 k-mesh): 44 s on 4 vCPUs (AMD EPYC).", "Together these used 8.8 vCPU-minutes."]}}